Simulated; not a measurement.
{"formula": "MgCo2P", "space_group": "Pnma", "property": "magnetic ground state among collinear orders", "method": {"name": "r²SCAN", "program": "dft", "known_error": "On metals of V to Ni other than oxides and halides in our tests, it told rightly whether a magnet has a net moment or is an antiferromagnet in 82 of 96, made strong magnets' net moments 14% too large on average, and gave moments to 13 of 22 that have no magnetic order. Its competing phases and elements may have used any of our builds. Put on one zero, their energies agreed within 0.13 meV per atom in nine of ten, but about one magnetic run in fifty ended in another state."}, "notes": ["The moments are spins alone, and a site's is that within a sphere whose radius is about 0.4 of its atom's shortest bond.", "r²SCAN puts the magnetic metals Cr, Fe and Co too low in energy beside many of their compounds, so one that has been made can seem unstable, most of all where that element is among its competing phases.", "Plain r²SCAN's moments in the antiferromagnetic metals that we tested were about right where the measured ones are large, but 1 to 2 μB too high where those are about 2 μB or less. Plain r²SCAN also gives moments, small or large, to many metals that have no magnetic order."], "caution": "Some of these results are doubtful; see the notes after them.", "structure": {"cell": {"a": 6.249, "b": 6.462, "c": 4.945}, "sites": [["Mg", "4c", 0.0094, 0.25, 0.1135], ["Co", "8d", 0.1705, 0.0503, 0.6159], ["P", "4c", 0.3752, 0.25, 0.8911]], "relaxed_in": "r²SCAN", "starting_structure": "a calculated one from the Alexandria database"}, "values": {"magnetic_order": "antiferromagnetic", "kind_of_order_is_decided_in_this_method": true, "net_moment_μB_per_formula_unit": 0.0, "site_moments_μB": {"Co": [1.13, -1.13, 1.03, -1.03]}, "list_of_orders": [{"order": "the ground state's order (spins opposed in none of the Co–Co pairs at 2.48 Å, all at 2.52 Å and half at 2.74 Å)", "energy_meV_per_magnetic_atom": -15.9}, {"order": "spins opposed in none of the Co–Co pairs at 2.48 Å, all at 2.52 Å and none at 2.74 Å", "energy_meV_per_magnetic_atom": -13.7}, {"order": "parallel spins", "energy_meV_per_magnetic_atom": 0}, {"order": "spins opposed in half of the Co–Co pairs at 2.48 Å, half at 2.52 Å and none at 2.74 Å", "energy_meV_per_magnetic_atom": 7.1}, {"order": "spins opposed in all of the Co–Co pairs at 2.48 Å, all at 2.52 Å and none at 2.74 Å (0.9 μB on Co)", "energy_meV_per_magnetic_atom": 19.0}]}, "ground_state": {"method": "r²SCAN", "program": "dft", "energy_above_hull_meV_per_atom": 138}, "notes_on_the_results": {"notes": ["By their coarse meshes of k-points, the list's energies can be several meV off.", "Spins are parallel out to 2.51 Å, and opposed in all of the Co–Co pairs at 2.58 Å and in half at 2.74 Å.", "This is the lowest state found from 37 collinear starts. The list's distances and energies, per Co, are from rougher runs with fewer k-points, on the structure relaxed from parallel spins. With the two compared states relaxed and with the full k-points, this state lies 28 meV per Co below parallel spins. The list leaves out further states, from +8.1 up.", "In its magnetic order, a distortion strains the crystal by up to 0.9% and shifts atoms by up to 0.03 Å, which is averaged out in the structure that is given."]}}